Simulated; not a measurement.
{"formula": "LiMg2Tl", "space_group": "Fm-3m", "property": "surface energy and work function", "of": {"face": "(1 0 0)", "terminations": ["LiTl, with 2 Mg at 1.73 Å beneath it as cut", "2 Mg, with LiTl at 1.73 Å beneath it as cut"]}, "method": {"name": "r²SCAN on a slab", "program": "dft", "known_error": "In our r²SCAN tests, work functions were 0.2 eV too low on average and up to 0.7 (37 faces of 16 crystals), and five elements' mean surface energies within 21% of measurement; compounds' are untested."}, "notes": ["The surface stress is rough: in our test on one face of a metal, it went from 0.8 to 1.9 N/m with the mesh and the thickness.", "The cut breaks 16.8 Li–Mg (2.99 Å), 16.8 Mg–Tl (2.99 Å), 8.4 Li–Tl (3.45 Å) and 8.4 Mg–Mg (3.45 Å) bonds per nm², for the two new faces together.", "The slab's two sides differ, so its energy and stress are their means, and any pair of numbers is in the order of the terminations.", "The slab is bare and stoichiometric. A learned potential (PET-OMat) chose its cut and starting positions, from which r²SCAN relaxed it, with its middle held. A reconstruction may have been missed, and no other thickness was tried.", "The values leave out spin–orbit coupling.", "The remaining notes are on the crystal's structure and ground state.", "A real form can lie above another if it is made at high pressure or temperature. DFT can also misrank two forms, as r²SCAN puts rutile above anatase, and hcp Co above bcc."], "values": {"mean_surface_energy_J_per_m2": 0.73, "work_function_eV": [3.56, 3.52], "mean_tensile_surface_stress_averaged_over_directions_N_per_m": 1.6, "outer_atoms_move_out_from_slab_middle_A": [{"Li": 0.52, "Tl": 0.24}, {"Mg": 0.1}]}, "structure": {"cell": {"a": 6.909}, "sites": [["Li", "4a", 0, 0, 0], ["Mg", "8c", 0.25, 0.25, 0.25], ["Tl", "4b", 0.5, 0.5, 0.5]], "relaxed_in": "r²SCAN", "starting_structure": "a measured one from the Crystallography Open Database", "slab": {"atoms": 20, "thickness_A": 17.3, "surface_cell": {"a": 4.89, "b": 4.89, "gamma": 90.0}}}, "ground_state": {"method": "r²SCAN", "program": "dft", "energy_above_hull_meV_per_atom": 13, "magnetic_order": "none"}, "notes_on_the_results": {"notes": ["Another cut of this face gives 0.61 J/m².", "The remaining notes are on the crystal's structure and ground state.", "Another structure of this formula, one from Alexandria in space group Cmcm, lies 7 meV per atom below the crystal."]}, "run_times": {"this_property": ["The learned potential PET-OMat, first guess at the structure, which DFT may not use (4 atoms): 11 s on 4 vCPUs (Intel Xeon).", "The learned potential PET-OMat, screening and relaxations of candidate slabs, 3 runs (at most 112 atoms): from 44 s (1 face) to 71 s (8 faces) on 16 vCPUs, summing to 2.7 min.", "r²SCAN relaxation in a fixed cell (24 atoms, 48 k-points, cell with vacuum, 5 steps): 4 s on one H100 GPU.", "r²SCAN relaxation in a fixed cell (40 atoms, 32 k-points, cell with vacuum, 5 steps): 36 s on 16 vCPUs (AMD EPYC).", "r²SCAN single point, 4 runs: from 20 s (4 atoms, 2,592 k-points) to 3.5 min (40 atoms, 72 k-points, cell with vacuum) on 4 vCPUs, summing to 5.2 min.", "r²SCAN single point (8 atoms, 1,428 k-points): 17 s on 16 vCPUs (AMD EPYC).", "r²SCAN relaxation in a fixed cell, 3 runs (cell with vacuum, 4 steps): from 11 s (16 atoms, 64 k-points) to 60 s (32 atoms, 40 k-points) on 16 vCPUs (Intel Xeon), summing to 87 s.", "r²SCAN single point, 3 runs (cell with vacuum): from 11 s (16 atoms, 144 k-points) to 51 s (32 atoms, 84 k-points) on 16 vCPUs (Intel Xeon), summing to 81 s.", "r²SCAN single point, 2 runs (4 atoms): 28 s (2,448 k-points) and 30 s (2,736 k-points) on 4 vCPUs (Intel Xeon).", "Together these used 2.1 vCPU-hours and 4 s of an H100.", "These runs were for 5 cuts of its faces together."]}}